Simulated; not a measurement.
{"formula": "Na4Au2BiP", "space_group": "Amm2", "property": "refractive index and optical absorption", "method": {"name": "r²SCAN by independent particles, moved to HSE06's gap, without excitons, local fields, phonons or spin–orbit coupling", "program": "dft", "known_error": "In our tests on 54 crystals with direct gaps over 1.2 eV, it missed the refractive index measured below the gap by 3% on average, while Abbe numbers were about a quarter too high, and absorption near the edge was often only half the measured."}, "notes": ["If p, d or f levels of Au and Bi form a band edge, spin–orbit coupling mixes them, which can brighten a weak or forbidden transition, though not one that parity forbids, and can shrink the spread between polarisations.", "The onsets share the error of HSE06's gap. In our tests on 56 compounds of Tl, Pb or Bi, HSE06 without spin–orbit coupling missed the measured gap by 0.5 eV on average, and was usually too wide.", "Coordinates of k are in the reciprocal axes of the conventional cell.", "The remaining notes are on the crystal's structure and ground state.", "The ground state's two gaps alone don't show whether spin–orbit coupling has inverted the bands.", "Without spin–orbit coupling, the gap in r²SCAN of a compound of Pb, Bi or Po can be far wider than the real one, as it is in PbTe and Bi₂Te₃.", "With spin–orbit coupling a gap in r²SCAN is usually too narrow, unless the bands are inverted, so it needn't be nearer the real one than the gap without."], "caution": "Some of these results are doubtful; see the notes after them.", "values": {"refractive_index_at_long_wavelengths": 3.62, "electronic_permittivity": 13.1, "refractive_index_at_589_nm": 3.62, "refractive_index_at_589_nm_by_polarisation": {"along a": 2.59, "along b": 3.25, "along c": 4.84}, "birefringence_at_long_wavelengths": 1.575, "birefringence_at_589_nm": 2.254, "abbe_number": null, "onset_of_direct_absorption_at_1_per_μm_eV": 1.0, "onset_above_band_gap_eV": 0.27, "onset_of_direct_absorption_at_10_per_μm_eV": 1.2, "direct_absorption_at_589_nm_per_μm": 23, "efficiency_of_an_ideal_solar_cell_0.5_μm_thick_by_direct_absorption_percent": 21.2}, "structure": {"cell": {"a": 5.776, "b": 9.06, "c": 7.382}, "sites": [["Na", "4d", 0, 0.1745, 0], ["Na", "4e", 0.5, 0.1866, 0.3028], ["Au", "4c", 0.2499, 0, 0.6931], ["Bi", "2a", 0, 0, 0.371], ["P", "2b", 0.5, 0, 0.9512]], "relaxed_in": "r²SCAN", "starting_structure": "a calculated one from the Open Quantum Materials Database"}, "ground_state": {"method": "r²SCAN", "program": "dft", "energy_above_hull_meV_per_atom": 18, "magnetic_order": "none"}, "notes_on_the_results": {"notes": ["Every transition is moved up by 0.17 eV, which makes the least direct gap 0.73 eV, as in HSE06. That is also its band gap.", "The transition across r²SCAN's least direct gap, at the zone-boundary point k = (0, 1, 0), is weak: its Kane energy 2|p|²/m is 0.70 eV, as a mean over polarisations (0.00 along a, 2.1 along b and 0.00 along c). The first transition at that point whose mean Kane energy is 1 eV or more lies 0.33 eV higher.", "Some polarisation reaches 1 per μm at 0.76 eV, and at 1.40 eV all of them do, a spread of 0.63 eV. By axis, it is first reached at 1.00 eV along a, 0.76 eV along b and 1.40 eV along c.", "Up to 8 eV, the mean ε₂, smoothed by 0.1 eV, has peaks of 16 at 1.4 eV and 15 at 3.0 eV.", "Light of 589 nm lies above the direct gap, so the index there is the real part of a complex one, which we haven't tested and which can change fast with the wavelength. The mean index rises by 0.2494 from 656 to 486 nm, for an Abbe number of 10.5, which doesn't count, since the crystal absorbs at or near those wavelengths.", "Sunlight (AM1.5G) offers 59.1 mA/cm² above the band gap of 0.73 eV, of which a film 500 nm thick on a mirror, with no reflection at its front, absorbs 51.5. With only the radiative loss of a perfect absorber with that gap, a film's efficiency would be 21.2%.", "Spin–orbit coupling, which is left out, narrows the least direct gap by 0.25 eV, and may move the onsets by as much. A solar cell's efficiency could be far from this one.", "Spin–orbit coupling may invert these bands, which would make this spectrum's edge false."]}, "run_times": {"this_property": ["HSE06 single point with band energies (8 atoms, 105 k-points, bands at 6 k-points): 21 s on 16 vCPUs (Intel Xeon).", "r²SCAN single point with independent-particle optics (8 atoms, 160 k-points, 80-point k-mesh for the optics, 83 bands, k·p interpolation between the k-points): 66 s on 4 vCPUs (Intel Xeon).", "r²SCAN single point with independent-particle optics (8 atoms, 160 k-points, 1 k-point for the optics, 13 empty bands): 26 s on 4 vCPUs (Intel Xeon).", "Together these used 12 vCPU-minutes."]}}